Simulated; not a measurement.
{"formula": "YAgTeSe", "space_group": "Cmm2", "property": "relaxed structure and formation energy", "method": {"name": "r²SCAN+rVV10", "program": "dft"}, "notes": ["A learned potential took the relaxation's first steps, and DFT finished it. No distortion of lower symmetry was looked for, except any that an order of spins or orbitals brings, so the crystal may be unstable against one.", "The values with spin–orbit coupling rest on a further run, with no atom moved. All the others leave it out.", "The hull is built from a list of measured and predicted phases of these elements, in the same method. Most of those were relaxed by a learned potential and then loosely by DFT, which in a few left the potential's cell as it was.", "In our tests the cohesive energies of 22 transition metals missed by 0.4 eV per atom on average, and a compound carries its elements' errors in proportion.", "A label such as Y1 counts that element's sites, in the structure's order.", "Our list of phases has no other structure of this formula, so none was compared.", "r²SCAN+rVV10 puts Cu's and Ag's filled d levels too high, so such a compound's gap is typically 0.6 to 1.1 eV too narrow, and can close."], "values": {"formation_energy_eV_per_atom": -1.247, "energy_above_hull_meV_per_atom": 48, "cohesive_energy_eV_per_atom": 4.43, "band_gap_eV": 0.95, "gap_is_direct": true, "least_direct_gap_eV": 0.95, "density_g_per_cm3": 6.3, "volume_Å3_per_atom": 26.59, "magnetic_order": "none", "formation_energy_with_spin_orbit_eV_per_atom": -1.241, "band_gap_with_spin_orbit_eV": 0.94, "least_direct_gap_with_spin_orbit_eV": 0.94, "dimensions_of_bonding": 3, "is_polar": true, "nearest_neighbours_Å": {"Ag–Se": 2.81, "Ag–Te": 2.81, "Y–Se": 2.84}, "neighbours": {"Ag": "2 Se at 2.81 Å and 2 Te at 2.81 Å [AgSe₂Te₂, with angles of 101, 116 and 138°]", "Y1": "2 Se at 2.84 Å and 4 Te (2 at 3.04 and 2 at 3.08 Å) [YSe₂Te₄ octahedron, angles 85 to 95°]", "Y2": "4 Se (2 at 2.84 and 2 at 2.93 Å) and 2 Te at 3.05 Å [YSe₄Te₂ octahedron, angles 80 to 99°]", "Te": "2 Ag at 2.81 Å and 3 Y (1 at 3.04, 1 at 3.05 and 1 at 3.08 Å)", "Se": "2 Ag at 2.81 Å and 3 Y (2 at 2.84 and 1 at 2.93 Å)"}, "shortest_distances_of_other_pairs_Å": {"Ag–Y": 3.55}, "lowest_mixture_of_other_formulas": [{"formula": "Y2Se3", "space_group": "Fddd", "share_of_atoms": 0.417, "formation_energy_eV_per_atom": -2.192, "structure_is_from": "the Materials Project"}, {"formula": "Ag2Te", "space_group": "P2_1/c", "share_of_atoms": 0.375, "formation_energy_eV_per_atom": -0.081, "structure_is_from": "the Materials Project"}, {"formula": "Y2Te3", "space_group": "Fddd", "share_of_atoms": 0.208, "formation_energy_eV_per_atom": -1.685, "structure_is_from": "the Materials Project"}], "energy_above_that_mixture_meV_per_atom": 48}, "structure": {"cell": {"a": 9.398, "b": 10.317, "c": 4.388}, "sites": [["Ag", "4c", 0.25, 0.25, 0], ["Y", "2a", 0, 0, 0.1556], ["Y", "2b", 0, 0.5, 0.7437], ["Te", "4e", 0, 0.2069, 0.6622], ["Se", "4d", 0.3002, 0, 0.2307]], "relaxed_in": "r²SCAN+rVV10", "before_relaxation": {"source": "a calculated one from the Open Quantum Materials Database", "space_group": "Cmm2", "cell": {"a": 9.447, "b": 10.242, "c": 4.478}, "sites": [["Ag", "4c", 0.25, 0.25, 0], ["Y", "2a", 0, 0, 0.1592], ["Y", "2b", 0, 0.5, 0.771], ["Te", "4e", 0, 0.2066, 0.6672], ["Se", "4d", 0.2999, 0, 0.2473]]}}, "notes_on_the_results": {"notes": ["Through its 2 Te and 2 Se, Ag shares edges with 4 Y, and corners with 4 Ag (Ag–Te/Se–Ag 113 to 133°) and 4 Y. Through its 4 Te and 2 Se, Y1 shares edges with 4 Ag and 2 Y, and corners with 4 Ag and 8 Y (Y–Se/Te–Y 125 to 141°). Through its 2 Te and 4 Se, Y2 shares edges with 4 Ag and 2 Y, and corners with 4 Ag and 8 Y (Y–Se/Te–Y 125 to 141°).", "The formation energy is relative to fcc Ag, hcp Y (ferromagnetic in r²SCAN+rVV10, unlike the real metal; the moments lower that metal by about 40 meV per Y atom), trigonal Te and trigonal Se.", "No moments survive from a start with parallel spins.", "The band gap is direct, at Γ."], "on_the_method": {"known_error": "On compounds with a large volume per atom in our tests, it missed measured formation enthalpies by 0.06 eV per atom and volumes by 1.7% on average. Its competing phases and elements may have used any of our builds. Put on one zero, their energies agreed within 0.13 meV per atom in nine of ten, but about one magnetic run in fifty ended in another state."}}, "run_times": {"relaxation_and_ground_state": ["The learned potential PET-MAD, first guess at the structure, which DFT may not use (8 atoms): 9 s on 4 vCPUs (AMD EPYC).", "r²SCAN+rVV10 single point, 4 runs (8 atoms): from 9 s (54 k-points) to 18 s (192 k-points) on 4 vCPUs (AMD EPYC), summing to 57 s.", "r²SCAN+rVV10 relaxation (8 atoms, 90 k-points, 5 steps): 9 s on 16 vCPUs (AMD EPYC).", "r²SCAN+rVV10 single point with band energies (8 atoms, 120 k-points, bands at 121 k-points): 10 s on 16 vCPUs (AMD EPYC).", "r²SCAN+rVV10 single point with band energies (8 atoms, 120 k-points, bands at 4 k-points): 13 s on 4 vCPUs (AMD EPYC).", "r²SCAN+rVV10+SOC single point with band energies (8 atoms, 54 k-points, bands at 9 k-points): 11 s on 16 vCPUs (AMD EPYC).", "Together these used 13 vCPU-minutes."]}}